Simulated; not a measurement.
{"formula": "Ni4Ir", "space_group": "I4/m", "property": "magnetic moments under pressure", "method": {"name": "r²SCAN, from cells of slightly less and more volume with the shape and atoms relaxed, at 0 K", "program": "dft", "known_error": "In our tests of r²SCAN on three strongly magnetic metals, the net moment's fall with pressure was within 12% of the measured one in two of them, but three times too small in YFe₂, and in 29 crystals whose d ln m/d ln V was 1 or more, another meta-GGA found no magnetic order in half, and typically differed by a factor of two in the rest."}, "notes": ["The values leave out spin–orbit coupling.", "The remaining notes are on the crystal's structure and ground state.", "The magnetic orders were compared without spin–orbit coupling, which is strong on Ir, and can change which is lowest.", "r²SCAN can give a metal moments that are too large, or that the real one lacks, and can choose the wrong order."], "values": {"log_moment_slope_with_log_volume": 1.15, "hydrostatic_bulk_modulus_GPa": 238}, "structure": {"cell": {"a": 5.645, "c": 3.579}, "sites": [["Ni", "8h", 0.1972, 0.4009, 0], ["Ir", "2a", 0, 0, 0]], "relaxed_in": "r²SCAN", "starting_structure": "a calculated one from the Alexandria database"}, "ground_state": {"method": "r²SCAN", "program": "dft", "energy_above_hull_meV_per_atom": 13, "magnetic_order": "ferromagnetic"}, "notes_on_the_results": {"notes": ["With 2% less and more volume (steps of 0.02 in ln V), and the shape and atoms relaxed, in the same magnetic order, the pressure changes by +5.00 and −4.52 GPa, which is a bulk modulus of 238 GPa. Each 1% of volume changes a by 0.33% and c by 0.34%.", "The integral of the spin density's size, which is 0.91 μB per atom, changes by −2.34% when squeezed and by +2.27% when stretched, so d ln m/d ln V is 1.15. The net moment changes by −0.079 and +0.076 μB per formula unit."]}, "run_times": {"this_property": ["r²SCAN relaxation in a fixed cell, 7 runs (5 atoms, 2,048 k-points, spin-polarised): from 16 s to 27 s (both of those: 3 steps) on 16 vCPUs (AMD EPYC), summing to 2.5 min."]}}